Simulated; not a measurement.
{"formula": "BaAlNbO5", "space_group": "C2/c", "property": "point defect", "of": {"defect": "Ti on Nb's site"}, "method": {"name": "HSE06 supercell at one k-point, with the atoms held where r²SCAN left them after a search in PBEsol, and corrected for its size", "program": "VASP 6.6.1, with our DFT code for the band gap and the permittivities, and pydefect 0.10.1 for the correction"}, "notes": ["Charges from +3 to −1 were calculated, in a supercell of 80 atoms whose images lie 10.6 Å apart. There, at one mean-value k-point, away from Γ, VASP relaxed 14 defect structures with PBEsol, and then, with r²SCAN, the best at each charge that the defect held. A relaxation stops, often at its first step in the second functional, once it is predicted to gain under 4 meV more in the first or 8 meV in the second, and that gain is counted. One that runs out of steps may have up to 50 meV left. The size correction (after Kumagai and Oba) uses a static permittivity of 13 to 146 by axis.", "VASP then ran HSE06 on four of the defect's structures and on the perfect cell, with the atoms held. Those are the states that were stable in r²SCAN or might become so, with any other spin that lay lowest in PBEsol but that neither of the two could hold, and the hybrid hasn't tested any other charge. The valence-band top is the perfect cell's highest level, moved by r²SCAN's step from its k-point to the true top, and the gap of 4.5 eV is HSE06's by our DFT code.", "Where Ti has a partly filled d or f shell, its levels are less sure, since its structures and spins come from semilocal functionals, and a hybrid too can misplace such a shell.", "This Ti has no valence electron left to give once the defect's charge is −1, so at +1 the further holes are on the host's atoms. Only the nearest neighbours are listed, so longer bonds may be left out.", "The remaining notes are on the crystal's structure and ground state.", "In a wide-gap oxide of Ti, V, Nb, Ta, Mo or W, the gap in r²SCAN is typically 0 to 15% below the measured edge of absorption, by our tests."], "caution": "Some of these results are doubtful; see the notes after them.", "values": {"host_band_gap_eV": 4.48, "stable_charges": [2, 1, -1], "transition_levels": [{"charges": "+2/+1", "above_valence_band_eV": 1.03, "below_conduction_band_eV": 3.45}, {"charges": "+1/-1", "above_valence_band_eV": 1.29, "below_conduction_band_eV": 3.19}]}, "structure": {"cell": {"a": 7.042, "b": 9.358, "c": 7.524, "beta": 114.39}, "sites": [["Ba", "4e", 0, 0.3321, 0.25], ["Al", "4e", 0, 0.6898, 0.25], ["Nb", "4a", 0, 0, 0], ["O", "4e", 0, 0.0556, 0.25], ["O", "8f", 0.0856, 0.1989, 0.605], ["O", "8f", 0.204, 0.4281, 0.8987]], "relaxed_in": "r²SCAN", "starting_structure": "a guess, made by putting other elements into a known structure and scaling its cell"}, "ground_state": {"method": "r²SCAN", "program": "our DFT code", "energy_above_hull_meV_per_atom": 56, "magnetic_order": "none"}, "notes_on_the_results": {"notes": ["As the Fermi level rises through the gap, the defect's charge goes from +2 to +1, then −1. (+2/+1) lies 1.03 eV above the valence-band top and 3.45 eV below the conduction-band bottom. (+1/−1) lies 1.29 eV above the valence-band top and 3.19 eV below the conduction-band bottom. It takes more than one electron at once (negative U), and there the charge 0 lies 0.20 eV higher.", "Counting from the valence-band top, the study from r²SCAN's energies, in the same gap, has (+2/+1) at 0.98 eV; (+1/−1) at 1.18 eV.", "At a charge of −1, it has 6 O at 1.93 to 2.00 Å, where Nb had 6 O at 1.95 to 2.02 Å. At a charge of +1, it has 5 O at 1.82 to 2.04 Å, where Nb had 6 O at 1.95 to 2.02 Å (of which 1 O is now 2.25 Å away), and lies 0.3 Å off the site, and 2 O atoms have moved 0.7 Å off their sites, and two O have formed a bond of 1.50 Å. At a charge of +2, with one unpaired electron and 89% of the atoms' spin on two O, it has 5 O at 1.76 to 2.14 Å, where Nb had 6 O at 1.95 to 2.02 Å (of which 1 O is now 2.70 Å away), and lies 0.5 Å off the site, and one O atom has moved 1.5 Å off its site, and two O have formed a bond of 1.35 Å.", "At a charge of +2, HSE06 leaves a force of 1.1 eV/Å, net of any in the perfect cell, on an atom, so that state might gain up to some tenths of an eV by relaxing.", "In the study in r²SCAN, the last hole at a charge of +2 is bound hardly more deeply, if at all, than one that traps itself in the perfect crystal, which gains 0.91 eV with its self-interaction avoided. So it may belong or pass to the host, and that charge may not be stable. In such a compound of Nb, HSE06's gap may be too wide as well as too narrow, and the levels' depths err with it."], "on_the_method": {"known_error": "Only two deep acceptors' levels were checked, which were 0.06 and 0.13 eV deeper than measured."}}, "run_times": {"this_property": ["Our DFT code, r²SCAN single point (16 atoms, 45 k-points): 12 s on 4 vCPUs (Intel Xeon).", "Our DFT code, HSE06 single point with band energies (16 atoms, 24 k-points, bands at 5 k-points): 64 s on 16 vCPUs (Intel Xeon).", "Our DFT code, r²SCAN single point with band energies (16 atoms, 84 k-points, bands at 4 k-points): 24 s on 4 vCPUs (Intel Xeon).", "Our DFT code, r²SCAN DFPT Γ-point phonons, permittivity and Born charges with their ground state (16 atoms, 45 k-points, further k-points of its own for the field's response): 67 s on 16 vCPUs (Intel Xeon).", "Our DFT code, r²SCAN DFPT Γ-point phonons with their ground state (16 atoms, 160 k-points): 63 s on 16 vCPUs (Intel Xeon).", "pydefect, finite-size charge corrections, 17 runs: 2 to 3 s each on 4 vCPUs, summing to 47 s.", "Its runs, timed or not, include those on the perfect crystal, and the semilocal search for the defect's structures."]}}